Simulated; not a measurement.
{"material": "amorphous Zr₅₂W₄₈", "family": "amorphous metals", "design": {"base": "Zr", "second": "W", "second_percent": 48, "third": null, "third_percent": 0, "fourth": null, "fourth_percent": 0}, "nominal_atomic_percent": {"W": 48.0, "Zr": 52.0}, "method": "One cell of this glass, which learned potentials quenched from the melt and DFT then relaxed. One cell's values scatter about the glass's. So fast a quench leaves more disorder than a real glass has, and the composition may really crystallise or unmix. VASP then calculated the cells in r²SCAN at one k-point, without spin. A cell counts as relaxed if no force is over 0.15 eV/Å. For the moduli, our DFT code relaxed the atoms of this cell further, to a tolerance of 0.01 eV/Å, in r²SCAN at one k-point, at VASP's volume and with spin treated as in VASP. No atom moved by more than 0.05 Å. Our DFT code then relaxed the atoms again under each of six strains, at ±1%. A cell gives no moduli if an atom then moves by over 0.15 Å. One k-point is coarse for a metal, so a finer mesh could move the moduli either way. The moduli are Voigt's averages, an upper bound. Neighbours are counted within the mean of their solid-angle shells, and their means are over the atoms. The mean bond length averages each kind of bond's median. The formation energy is from the elements' crystals and molecules, whose runs had their own cutoff and k-meshes, with no correction.", "check_against_measurements": {"summary": "Against measurements on amorphous metals, this method's mean error, and its root-mean-square error in a change, were: density 3% high and 9% (31 cases); Young's modulus 9% low and 17% (58 cases, and 2 with no value). Over amorphous materials of all sorts, they were 1% high and 2% for 50 bond lengths, and 1% high and 13% for 53 coordination numbers. No formation energy or thermal conductivity was compared. Magnetisations were compared almost only for alloys rich in Fe, Co and Ni. The spins start parallel, so a dilute alloy can keep a moment here and really be no ferromagnet, as Co₄₅Y₅₅ did, with 0.12 T. Moduli for which DFT relaxed the atoms under strain, as here, weren't compared with measurements. In those that were, a learned potential proposed how the atoms shift, which relaxes them less fully, and so gives stiffer values. So this record's method is probably further below measured moduli, on average, than that comparison shows.", "properties": {"density": {"bar": "missed, with an error in a change of 9%, against a bar of 5.5% and 80% for predicting no change", "least_change_taken_as_resolved": "10%"}, "Young's modulus": {"bar": "unchecked", "least_change_taken_as_resolved": "22%"}}}, "atoms_in_the_cell": {"W": 48, "Zr": 52}, "density_g_per_cm3": 11.421, "youngs_modulus_gpa": 75.535, "mean_coordination": 12.64, "mean_bond_length_angstrom": 3.062, "formation_energy_ev_per_atom": 0.251, "bulk_modulus_gpa": 141.527, "shear_modulus_gpa": 26.766, "failures": [], "structure_from_the_learned_potential": {"cubic_cell_side_angstrom": 12.55, "positions_angstrom": {"W": [[6.657, 5.581, 7.419], [6.487, 8.27, 6.603], [8.442, 6.199, 11.323], [5.109, 2.335, 8.476], [3.625, 8.96, 11.317], [2.012, 7.773, 7.315], [1.085, 11.889, 9.033], [4.054, 9.135, 6.409], [5.914, 1.1, 5.513], [6.133, 2.45, 2.945], [5.588, 9.84, 8.637], [8.758, 4.666, 5.687], [10.064, 0.872, 11.512], [0.043, 7.845, 2.531], [3.242, 2.665, 6.531], [11.382, 12.356, 7.256], [8.647, 0.294, 6.269], [9.524, 4.944, 0.888], [1.933, 10.95, 11.495], [0.36, 5.362, 3.802], [1.574, 10.255, 6.5], [12.104, 5.368, 1.338], [10.606, 3.633, 3.52], [11.847, 1.502, 9.638], [4.902, 0.01, 2.731], [8.775, 9.466, 12.539], [8.093, 8.945, 4.544], [8.329, 2.317, 4.614], [6.178, 0.911, 0.764], [7.505, 7.497, 8.98], [4.352, 7.938, 1.101], [4.44, 6.427, 5.826], [4.764, 2.936, 11.098], [9.867, 10.566, 5.343], [7.075, 6.486, 4.699], [11.377, 3.071, 0.069], [2.954, 4.32, 4.014], [12.483, 3.996, 9.174], [8.591, 11.946, 0.572], [11.302, 5.089, 5.9], [9.31, 0.581, 8.903], [7.837, 4.514, 3.071], [2.264, 5.582, 1.833], [6.517, 4.753, 9.976], [3.486, 1.549, 4.28], [1.162, 0.165, 5.862], [2.796, 9.696, 8.916], [0.955, 2.144, 7.651]], "Zr": [[6.359, 8.115, 11.4], [3.318, 11.115, 4.452], [5.339, 8.733, 3.713], [12.04, 6.65, 8.191], [1.917, 6.55, 9.926], [3.433, 0.504, 0.205], [11.752, 9.678, 7.69], [7.852, 12.26, 3.325], [6.775, 4.156, 0.29], [7.143, 1.542, 10.803], [1.517, 0.097, 2.582], [2.493, 7.643, 4.081], [3.653, 12.306, 7.312], [7.744, 10.979, 10.604], [0.755, 2.839, 2.041], [1.391, 7.532, 0.143], [6.305, 10.952, 5.637], [9.877, 8.344, 9.971], [3.578, 4.485, 8.687], [9.407, 3.402, 10.666], [7.67, 2.761, 7.73], [0.391, 8.966, 10.381], [0.089, 10.515, 4.021], [0.638, 2.707, 4.907], [4.624, 7.286, 8.837], [7.498, 7.258, 1.654], [1.611, 5.252, 6.399], [1.592, 3.936, 11.771], [6.55, 12.52, 8.233], [8.771, 2.173, 1.443], [10.627, 2.562, 6.957], [4.564, 11.764, 10.443], [12.164, 10.295, 0.71], [10.566, 7.645, 0.463], [2.75, 10.001, 1.623], [9.844, 9.817, 2.602], [11.085, 0.437, 1.644], [5.042, 5.68, 2.753], [3.835, 3.077, 1.427], [0.52, 0.763, 12.072], [9.981, 6.548, 3.508], [11.02, 11.204, 10.342], [6.056, 10.372, 1.019], [9.414, 5.229, 8.57], [9.305, 7.441, 6.629], [2.595, 1.631, 9.751], [12.174, 7.811, 5.323], [5.694, 3.861, 5.371], [4.234, 5.759, 11.941], [8.657, 10.279, 7.76], [11.498, 5.684, 11.1], [10.853, 0.644, 4.408]]}}, "structure_relaxed_by_dft": {"cubic_cell_side_angstrom": 12.541, "positions_angstrom": {"W": [[6.666, 5.618, 7.382], [6.528, 8.333, 6.638], [8.345, 6.177, 11.339], [5.03, 2.179, 8.49], [3.579, 8.941, 11.27], [1.925, 7.867, 7.263], [1.024, 11.827, 9.06], [4.048, 9.132, 6.394], [5.962, 1.115, 5.515], [6.185, 2.414, 2.961], [5.55, 9.885, 8.629], [8.7, 4.676, 5.688], [10.011, 0.878, 11.513], [0.047, 7.847, 2.471], [3.27, 2.688, 6.506], [11.417, 12.278, 7.206], [8.722, 0.206, 6.237], [9.509, 4.925, 0.898], [1.91, 10.967, 11.455], [0.301, 5.434, 3.83], [1.453, 10.276, 6.397], [12.103, 5.319, 1.352], [10.556, 3.649, 3.643], [11.826, 1.434, 9.568], [4.881, 0.024, 2.716], [8.827, 9.493, 12.344], [8.209, 9.016, 4.639], [8.319, 2.288, 4.623], [6.205, 0.895, 0.742], [7.459, 7.453, 9.001], [4.363, 7.999, 1.106], [4.471, 6.5, 5.812], [4.656, 2.83, 11.144], [10.186, 10.529, 5.449], [7.056, 6.529, 4.689], [11.396, 3.022, 0.033], [2.876, 4.293, 4.034], [0.011, 3.922, 9.145], [8.709, 11.914, 0.649], [11.259, 5.135, 5.967], [9.313, 0.53, 8.888], [7.788, 4.527, 3.054], [2.254, 5.545, 1.848], [6.499, 4.738, 9.935], [3.423, 1.576, 4.282], [1.211, 0.196, 5.714], [2.717, 9.74, 8.865], [0.925, 2.081, 7.565]], "Zr": [[6.327, 8.294, 11.374], [3.348, 11.068, 4.419], [5.407, 8.783, 3.727], [12.062, 6.633, 8.217], [1.913, 6.458, 9.905], [3.437, 0.538, 0.151], [11.826, 9.597, 7.893], [7.84, 12.203, 3.344], [6.751, 4.12, 0.32], [7.099, 1.608, 10.764], [1.581, 0.125, 2.553], [2.474, 7.655, 4.069], [3.623, 12.239, 7.274], [7.645, 11.146, 10.67], [0.727, 2.839, 2.135], [1.458, 7.449, 0.136], [6.262, 10.973, 5.651], [9.876, 8.223, 9.935], [3.691, 4.48, 8.693], [9.406, 3.394, 10.623], [7.65, 2.737, 7.702], [0.369, 8.923, 10.505], [0.156, 10.478, 3.811], [0.558, 2.813, 5.015], [4.596, 7.305, 8.835], [7.416, 7.281, 1.595], [1.639, 5.321, 6.408], [1.672, 3.91, 11.787], [6.569, 12.472, 8.208], [8.809, 2.174, 1.499], [10.57, 2.559, 6.961], [4.533, 11.82, 10.391], [12.129, 10.229, 0.703], [10.514, 7.565, 0.485], [2.757, 10.021, 1.577], [9.835, 9.771, 2.539], [11.132, 0.361, 1.615], [4.994, 5.702, 2.81], [3.849, 3.054, 1.483], [0.542, 0.789, 12.019], [9.907, 6.566, 3.527], [10.933, 11.158, 10.421], [6.101, 10.448, 1.067], [9.443, 5.171, 8.585], [9.32, 7.413, 6.672], [2.509, 1.633, 9.693], [12.043, 7.944, 5.272], [5.677, 3.879, 5.362], [4.364, 5.802, 11.904], [8.637, 10.265, 7.787], [11.536, 5.627, 11.118], [10.911, 0.679, 4.377]]}}, "run_times": ["tight r²SCAN relaxation in our DFT code, 6 runs (100 atoms): 49 to 101 s each on 16 vCPUs (AMD EPYC, Intel Xeon).", "r²SCAN relaxations in our DFT code at a strain of each sign, 17 runs (100 atoms): 61 to 626 s each on 16 vCPUs (AMD EPYC, Intel Xeon)."]}